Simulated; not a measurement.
{"guest": "P", "face": "Ti(0001)", "about": "P on the face and between the atoms under it. That bears on whether it gathers at the face of a growing film of Ti, or is buried in it.", "coverage": "1 P atom in the cell, or 1.9 on each nm²", "method": "Plane-wave PAW DFT in VASP 6.6.1, with its usual datasets at 450 eV. rev-vdW-DF2 made the structures, from the proposals of the learned potential PET-MAD. RPBE, BEEF-vdW and r²SCAN+rVV10 are single points on those, with all lengths scaled to each one's own lattice. The face is an ideal one, in a small cell with no other defect, and energies are electronic unless they say otherwise. The slab is Ti42, 11.5 Å thick with its lowest 14 atoms held, in a cell of 0.51 nm² by 25 Å. Its k-mesh is 3×3 for structures and 5×5 for energies, which are extrapolated from a Gaussian smearing of 0.2 eV, and have a dipole correction. The slab's runs have no spin, and each state was tested for a magnet from one start in rev-vdW-DF2. Against rev-vdW-DF2's, lengths are +1.8% in RPBE, +0.7% in BEEF-vdW, +0.6% in r²SCAN+rVV10. A depth is measured from the surface that a ball of radius 4 Å traces as it rolls over the film's nuclei. An atom is on the face where that is negative, shallow down to 2.15 Å, and deep from there to 4.3 Å.", "search": "PET-MAD relaxed 53 starts of the atom, on the face and under it, and found 8 minima that leave the other atoms on their sites. DFT relaxed the lowest few of each zone. A zone's state is the lowest that ended there. Any structure in which whole planes of the film had slid was set aside, even if lower, since these values are for the unfaulted film. PET-MAD then tried 73 bands between near minima, and 48 pushes of the atom. A top is the highest saddle that DFT converged on the lowest route that was found between two states, and was followed down on both sides. A route may begin at any site on the face whose depth is less than −0.8 Å, since moves along the face are taken to be easier. A lower state or route may exist, and a hop this near the face needn't have the bulk's barrier. Last, as a test, each buried state with a film atom over 0.6 Å off its clean site was shaken at random, by about 0.08 Å an atom, and relaxed again. One such shake can miss an unstable state.", "known_errors": ["Our check against measurements, mostly quoted ones, had only lone atoms in pure metals, with no halogen and only two on a lattice site. It added the interstitials' zero-point energies. For the deepest H's energy against the enthalpy of solution in the bulk, in 14 cases (H), rev-vdW-DF2 was off by a mean 0.11 eV (24% of their mean size), and by 21% in the changes between them, which met our mark. The first figure is 42% in RPBE, 52% in BEEF-vdW and 23% in r²SCAN+rVV10. For the face's state against the deepest, beside the enthalpy of segregation, in 15 cases (C, S, Si and H), rev-vdW-DF2 was off by a mean 0.29 eV (23% of their mean size), and by 56% in the changes between them, which missed our mark. The first figure is 25% in RPBE, 25% in BEEF-vdW and 30% in r²SCAN+rVV10. Those on a lattice site were off by 0.70 eV (50%) and 0.75 eV (79%), against measurements that we had marked beforehand as weak.", "For the barriers against measured ones, most of which are of diffusion in the bulk and were set beside the inner hop's, in 15 cases (C, H, N and O), rev-vdW-DF2 was off by a mean 0.24 eV (18% of their mean size), and by 34% in the changes between them, which missed our mark. The first figure is 17% in RPBE, 19% in BEEF-vdW and 19% in r²SCAN+rVV10.", "In random samples, the differences between a case's states and tops moved by a mean 0.01 eV (1% of their mean size) and at most 0.10 eV, in 174 cases, with two more k-points each way in rev-vdW-DF2. Lone atoms' formation energies then moved by a mean 0.01 eV (1% of their mean size) and at most 0.14 eV, in 171 cases. The Bader charges' grid wasn't tested.", "Our DFT code, a second code with its own datasets, differed on the energies between states and tops by a mean 0.02 eV (1% of their mean size) and at most 0.14 eV, in 122 cases, and in r²SCAN+rVV10 by a mean 0.02 eV (1% of their mean size) and at most 0.15 eV, in 122 cases. It didn't repeat the formation energies.", "On lattice sites, a larger slab moved those differences in rev-vdW-DF2 by a mean 0.11 eV (13% of their mean size) and at most 0.53 eV, in 18 cases, and the formation energies by a mean 0.09 eV (5% of their mean size) and at most 0.59 eV, in 20 cases.", "Between the atoms, a larger slab moved those differences in rev-vdW-DF2 by a mean 0.08 eV (4% of their mean size) and at most 0.37 eV, in 9 cases, and the formation energies by a mean 0.05 eV (4% of their mean size) and at most 0.20 eV, in 9 cases.", "With three times the starts, on the same potential, 1 of 119 states and 1 of 15 tops were new or over 0.05 eV lower."], "states": {"on the face": {"formation_energy_eV": {"from": "PH3 less 3/2 H2, in the gas", "rev-vdW-DF2": -2.33, "RPBE": -1.93, "BEEF-vdW": -2.24, "r²SCAN+rVV10": -2.52, "range": "0.59 eV, 26% of their mean size", "signs": "agree"}, "in_rev-vdW-DF2": {"depth_Å": -2.01, "height_over_the_clean_face's_outermost_atoms_Å": 1.49, "nearest_neighbours_Å": {"Ti": [2.38, 2.38, 2.62, 2.69]}, "bader_charge_e": -1.28, "largest_move_of_a_film_atom_Å": 0.34, "strain_energy_of_the_film_without_its_guests_on_the_structures_mesh_eV": 0.37, "wavenumbers_cm-1": "145 245 289", "it_and_its_neighbours_Å": "P 0.00 0.00 1.49; Ti -1.21 1.16 -0.20; Ti 1.32 -1.00 -0.22; Ti -1.48 -1.69 0.15; Ti 1.56 1.77 0.21"}}, "shallow": "No minimum was found that leaves the other atoms on their sites. DFT's starts there ended 2 with one of the film's atoms moved by over 1.5 Å. The lowest structure at that depth, with one of the film's atoms moved by over 1.5 Å, lies +0.01 eV from the state on the face, in rev-vdW-DF2 on the structures' mesh.", "deep": {"formation_energy_eV": {"from": "PH3 less 3/2 H2, in the gas", "rev-vdW-DF2": -1.8, "RPBE": -1.17, "BEEF-vdW": -1.51, "r²SCAN+rVV10": -1.82, "range": "0.65 eV, 41% of their mean size", "signs": "agree"}, "energy_over_that_on_the_face_eV": {"rev-vdW-DF2": 0.53, "RPBE": 0.76, "BEEF-vdW": 0.72, "r²SCAN+rVV10": 0.71, "range": "0.23 eV, 34% of their mean size", "signs": "agree"}, "in_rev-vdW-DF2": {"depth_Å": 3.2, "height_over_the_clean_face's_outermost_atoms_Å": -3.14, "nearest_neighbours_Å": {"Ti": [2.35, 2.39, 2.4, 2.41, 2.49, 2.62, 2.64, 2.67]}, "bader_charge_e": -1.84, "largest_move_of_a_film_atom_Å": 1.07, "strain_energy_of_the_film_without_its_guests_on_the_structures_mesh_eV": 1.9, "wavenumbers_cm-1": "268 346 389", "it_and_its_neighbours_Å": "P 0.00 0.00 -3.14; Ti -0.45 -1.45 -4.93; Ti -1.15 0.65 -1.15; Ti 0.15 1.90 -4.61; Ti 1.26 -1.58 -1.82; Ti 1.66 1.42 -1.96; Ti 2.27 -0.19 -4.44; Ti -1.49 -2.02 -2.34; Ti -2.38 0.64 -4.17"}}}, "barriers": {"from the face to the deep state": "Unknown, which doesn't show that it's high. On DFT's path whole planes of the film slid sideways."}, "doubts": ["Some of these results are doubtful; see the notes after them."], "notes_on_the_results": {"doubts": ["The clean slab is 0.02 eV lower with spin in rev-vdW-DF2, with a moment of 5.1 μB. Every method's energy includes that gain, and the structure wasn't relaxed with it.", "The deep state has a whole plane of the film shifted sideways by 0.3 Å, so its energy may depend on the slab's size."]}, "run_times": ["rev-vdW-DF2 single points on a crystal at several volumes in VASP (2 atoms): 539 s on 16 vCPUs (AMD EPYC).", "RPBE single points on a crystal at several volumes in VASP (2 atoms): 63 s on 16 vCPUs (AMD EPYC).", "BEEF-vdW single points on a crystal at several volumes in VASP (2 atoms): 542 s on 16 vCPUs (AMD EPYC).", "r²SCAN+rVV10 single points on a crystal at several volumes in VASP (2 atoms): 160 s on 16 vCPUs (AMD EPYC).", "a search with the learned potential PET-MAD, 4 runs (42 to 43 atoms): 29 to 3,948 s each on 16 vCPUs (AMD EPYC, Intel Xeon).", "rev-vdW-DF2 relaxation of a slab in VASP, with the learned potential PET-MAD choosing the steps, 12 runs (42 to 43 atoms): 658 to 4,177 s each on 16 vCPUs (AMD EPYC, Intel Xeon).", "rev-vdW-DF2 single point on a slab in VASP, with Bader's charges by critic2, 5 runs (42 to 43 atoms): 1,081 to 3,262 s each on 16 vCPUs (AMD EPYC).", "RPBE, BEEF-vdW and r²SCAN+rVV10 single points on a slab in VASP, 3 runs (42 to 43 atoms): 4,887 to 7,223 s each on 16 vCPUs (AMD EPYC).", "rev-vdW-DF2 test for spin in VASP (42 atoms): 10,992 s on 16 vCPUs (AMD EPYC).", "rev-vdW-DF2 test for spin, force constants of a guest, and single point without it in VASP, 2 runs (43 atoms): 7,779 to 16,076 s each on 16 vCPUs (AMD EPYC).", "rev-vdW-DF2 search for a saddle in VASP, with the learned potential PET-MAD choosing the steps, 2 runs (43 atoms): 2,181 to 4,486 s each on 16 vCPUs (AMD EPYC).", "rev-vdW-DF2 relaxations from a saddle's two sides in VASP, with the learned potential PET-MAD choosing the steps (43 atoms): 5,605 s on 16 vCPUs (AMD EPYC).", "rev-vdW-DF2 band between two minima in VASP, with the learned potential PET-MAD choosing the steps (43 atoms): 15,613 s on 32 vCPUs (Intel Xeon).", "rev-vdW-DF2 relaxation of a molecule, and its single points in four functionals, in VASP, 2 runs (2 to 4 atoms): 132 to 197 s each on 16 vCPUs (AMD EPYC)."]}